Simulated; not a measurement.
{"formula": "C5H6O3", "space_group": "P2_1/c", "property": "orbital make-up of the electronic states", "method": {"name": "r²SCAN+rVV10, with Löwdin's projections of the states", "program": "our DFT code", "known_error": "In our tests on 61 crystals, our DFT code and VASP agreed within 0.05 eV on a centre and 1 point on a share nine times in ten, but another choice of orbitals often changes a share by 10 to 60% of itself, and typically moves a centre by 0.1 eV, or by 0.3 for an early metal's d and 0.7 for a metal's p."}, "notes": ["Our DFT code projects the states on free atoms' orbitals, made orthogonal by Löwdin's method, and our own script averages over energy, so counts and shares are approximate.", "A shell's centre is the mean energy of the middle 80% of its filled states, over all its element's atoms, and its marks are the means around their 10% and 90% points. Its count includes its share of the bonds, so a formally empty shell has one too.", "Energies are from the valence-band top, and states are counted down to −12 eV. A shell may have gaps between its marks, so its centre is a mean and needn't be a level. Weight in a distant band can pull a mark far out, and the centre too.", "The shares of the highest filled and the lowest empty state are means over any states that are degenerate with them. Those within 0.3 eV can differ, since a flatter band nearby can outweigh that state.", "The rest of the states lies in shells that aren't named, such as most elements' outer s, or in no orbital, as between the atoms.", "The remaining notes are on the crystal's structure and ground state.", "In a crystal of molecules, the gap in r²SCAN+rVV10 was typically 35 to 45% narrower than by G₀W₀ in our tests."], "caution": "Some of these results are doubtful; see the notes after them.", "structure": {"cell": {"a": 8.689, "b": 5.239, "c": 11.586, "beta": 108.15}, "sites": [["C", "4e", 0.1335, 0.1771, 0.1333], ["C", "4e", 0.161, 0.218, 0.2675], ["C", "4e", 0.2018, 0.0518, 0.6284], ["C", "4e", 0.256, 0.0373, 0.7708], ["C", "4e", 0.3365, 0.0304, 0.5748], ["H", "4e", 0.0086, 0.1403, 0.0787], ["H", "4e", 0.1086, 0.5882, 0.088], ["H", "4e", 0.2133, 0.0298, 0.1164], ["H", "4e", 0.2171, 0.629, 0.3111], ["H", "4e", 0.3863, 0.0646, 0.8135], ["H", "4e", 0.4421, 0.7007, -0.0042], ["O", "4e", 0.1172, 0.1045, 0.3422], ["O", "4e", 0.3531, 0.6997, 0.0352], ["O", "4e", 0.4272, 0.2097, 0.5727]], "relaxed_in": "r²SCAN+rVV10", "starting_structure": "a measured one from the Crystallography Open Database"}, "values": {"filled_shells": {"C 2p": {"electrons_per_atom": 2.5, "centre_eV": -4.76, "lower_mark_eV": -8.7, "upper_mark_eV": -1.8}, "H 1s": {"electrons_per_atom": 0.7, "centre_eV": -5.81, "lower_mark_eV": -10.9, "upper_mark_eV": -2.5}, "O 2p": {"electrons_per_atom": 4.6, "centre_eV": -3.83, "lower_mark_eV": -7.6, "upper_mark_eV": -0.7}}, "shares_within_0.3_eV_of_the_valence_band_top_percent": {"O 2p": 60, "C 2p": 33, "H 1s": 3, "the rest": 4}, "shares_within_0.3_eV_of_the_conduction_band_bottom_percent": {"C 2p": 52, "O 2p": 26, "H 1s": 17, "the rest": 5}, "shares_of_the_highest_filled_state_percent": {"O 2p": 59, "C 2p": 34, "H 1s": 3, "the rest": 4}, "shares_of_the_lowest_empty_state_percent": {"C 2p": 49, "O 2p": 24, "H 1s": 21, "the rest": 5}}, "ground_state": {"method": "r²SCAN+rVV10", "program": "our DFT code", "energy_above_hull_meV_per_atom": 239, "magnetic_order": "none"}, "notes_on_the_results": {"notes": ["What a shell has below the lowest energy that is counted, as in the 2s bands of N, O and F, is left out, so its count can be short. That limit may run through a band here, so the marks and centres of H 1s may depend on it.", "The remaining notes are on the crystal's structure and ground state.", "Its volume ends 5% smaller than in the measured structure from which it began. The calculation leaves out thermal and zero-point expansion.", "Another structure of this formula, a measured one (COD 2214563) in space group P2_12_12_1, made of separate C₅H₆O₃ molecules whose atoms are bonded differently, lies 53 meV per atom below the crystal."]}, "run_times": {"this_property": ["Our DFT code, r²SCAN+rVV10 single point with density of states (56 atoms, 45 k-points, 385-point k-mesh for the density of states): 56 s on 16 vCPUs (AMD EPYC)."]}}